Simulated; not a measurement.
{"formula": "MnTeCl6", "space_group": "C2/m", "property": "refractive index and optical absorption", "method": {"name": "r²SCAN+U+rVV10 by independent particles, moved to HSE06's gap, without excitons, local fields, phonons or spin–orbit coupling", "program": "dft", "known_error": "We have no test on magnets, and in our tests on 54 other crystals with direct gaps over 1.2 eV, it missed the refractive index measured below the gap by 3% on average."}, "notes": ["Spin–orbit coupling, which is left out, narrows the band gap by an estimated 0.25 eV, and may move the onsets by as much.", "The onsets share the error of HSE06's gap. We have no test on such magnets, and in our tests on 44 magnetic insulators of 3d metals HSE06 missed the measured gap by 0.7 eV on average.", "The remaining notes are on the crystal's structure and ground state.", "In our tests on five chlorides and bromides, the gap in r²SCAN with a U was up to 1.5 eV too narrow.", "With spin–orbit coupling a gap in r²SCAN+U+rVV10 is usually too narrow, so it needn't be nearer the real one than the gap without.", "r²SCAN+U+rVV10 can choose the wrong magnetic order, or give one to a crystal that really has none."], "structure": {"cell": {"a": 6.245, "b": 10.799, "c": 6.527, "beta": 85.46}, "sites": [["Mn", "2a", 0, 0, 0], ["Te", "2c", 0, 0, 0.5], ["Cl", "4i", 0.3173, 0, 0.2258], ["Cl", "8j", 0.1583, 0.1582, 0.7389]], "relaxed_in": "r²SCAN+U+rVV10 (U = 1.7 eV on Mn)", "starting_structure": "a calculated one from the Alexandria database"}, "values": {"refractive_index_at_long_wavelengths": 2.1, "electronic_permittivity": 4.42, "refractive_index_at_589_nm": 2.23, "refractive_index_at_589_nm_by_polarisation": {"along b": 2.17, "at 5° from a": 2.19, "nearly perpendicular to the ab plane": 2.32}, "birefringence_at_long_wavelengths": 0.145, "birefringence_at_589_nm": 0.151, "abbe_number": 11, "onset_of_direct_absorption_at_1_per_μm_eV": 3.44, "onset_above_band_gap_eV": 0.04, "onset_of_direct_absorption_at_10_per_μm_eV": 3.44, "direct_absorption_at_589_nm_per_μm": 0, "efficiency_of_an_ideal_solar_cell_0.5_μm_thick_by_direct_absorption_percent": 1.5}, "ground_state": {"method": "r²SCAN+U+rVV10", "program": "dft", "energy_above_hull_meV_per_atom": 87, "magnetic_order": "antiferromagnetic"}, "notes_on_the_results": {"notes": ["Every transition is moved up by 0.55 eV, which makes the least direct gap 3.44 eV, as in HSE06. The band gap in HSE06 is 3.40 eV, and without phonons nothing is absorbed between the two.", "The transition across r²SCAN+U+rVV10's least direct gap is allowed: its Kane energy 2|p|²/m is 1.25 eV, as a mean over polarisations.", "Some polarisation reaches 1 per μm at 3.44 eV, and at 3.55 eV all of them do, a spread of 0.11 eV. The first polarisation lies at 26° from a and the last at 17° from c, 85° apart.", "Up to 10 eV, the mean ε₂, smoothed by 0.1 eV, has peaks of 5.0 at 3.8 eV, 8.6 at 5.8 eV and 2.8 at 8.8 eV.", "In a magnet one shift for all transitions is crude, and those within an ion's own shell, which colour many such crystals, are missing. Local fields would lower the index and the absorption most for light polarised perpendicular to its chains. If p, d or f levels of Te form a band edge, spin–orbit coupling mixes them, which can shrink the spread between polarisations."]}, "run_times": {"this_property": ["HSE06 single point with band energies (16 atoms, 24 k-points, bands at 6 k-points, spin-polarised): 47 s on 16 vCPUs (Intel Xeon).", "r²SCAN+U+rVV10 single point with independent-particle optics (16 atoms, 96 k-points, 24-point k-mesh for the optics, 162 bands, k·p interpolation between the k-points, spin-polarised): 2.2 min on 16 vCPUs (Intel Xeon).", "r²SCAN+U+rVV10 single point with independent-particle optics (16 atoms, 96 k-points, 1 k-point for the optics, 44 empty bands, spin-polarised): 57 s on 16 vCPUs (Intel Xeon).", "Together these used 63 vCPU-minutes."]}}